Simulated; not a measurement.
{"formula": "AuAl7", "space_group": "Fm-3m", "property": "relaxed structure and formation energy", "method": {"name": "r²SCAN", "program": "dft", "known_error": "On alloys and other crystals with few anions or none in our tests, it missed measured formation enthalpies by 0.05 eV per atom and volumes by 1.5% on average. Its competing phases and elements may have used any of our builds. Put on one zero, their energies agreed within 0.13 meV per atom in nine of ten, but about one magnetic run in fifty ended in another state."}, "notes": ["A learned potential took the relaxation's first steps, and DFT finished it. No distortion of lower symmetry was looked for, except any that an order of spins or orbitals brings, so the crystal may be unstable against one.", "The values with spin–orbit coupling rest on a further run, with no atom moved. All the others leave it out.", "The hull is built from a list of measured and predicted phases of these elements, in the same method. Most of those were relaxed by a learned potential and then loosely by DFT, which in a few left the potential's cell as it was.", "In our tests the cohesive energies of 22 transition metals missed by 0.4 eV per atom on average, and a compound carries its elements' errors in proportion.", "The states at the Fermi level are averaged over about 0.1 eV.", "A label such as Al1 counts that element's sites, in the structure's order.", "The formation energy is relative to fcc Au and fcc Al.", "Our list of phases has no other structure of this formula, so none was compared."], "structure": {"cell": {"a": 7.984}, "sites": [["Au", "4a", 0, 0, 0], ["Al", "4b", 0.5, 0.5, 0.5], ["Al", "24d", 0, 0.25, 0.25]], "relaxed_in": "r²SCAN", "before_relaxation": {"source": "a calculated one from the Alexandria database", "space_group": "Fm-3m", "cell": {"a": 8.08}, "sites": [["Au", "4a", 0, 0, 0], ["Al", "4b", 0.5, 0.5, 0.5], ["Al", "24d", 0, 0.25, 0.25]]}}, "values": {"formation_energy_eV_per_atom": -0.071, "energy_above_hull_meV_per_atom": 110, "cohesive_energy_eV_per_atom": 3.64, "band_gap_eV": 0.0, "states_at_fermi_level_per_eV_per_atom": 0.28, "unenhanced_sommerfeld_coefficient_mJ_per_K2_per_mol_of_atoms": 0.65, "density_g_per_cm3": 5.04, "volume_Å3_per_atom": 15.9, "magnetic_order": "none", "formation_energy_with_spin_orbit_eV_per_atom": -0.079, "band_gap_with_spin_orbit_eV": 0.0, "states_at_fermi_level_with_spin_orbit_per_eV_per_atom": 0.28, "dimensions_of_bonding": 3, "is_polar": false, "nearest_neighbours_Å": {"Al–Al": 2.82, "Au–Al": 2.82}, "neighbours": {"Au": "12 Al at 2.82 Å [cuboctahedron]", "Al1": "12 Al at 2.82 Å [cuboctahedron]", "Al2": "2 Au at 2.82 Å and 10 Al at 2.82 Å [cuboctahedron]"}, "lowest_mixture_of_other_formulas": [{"formula": "Al", "share_of_atoms": 0.625}, {"formula": "AuAl2", "space_group": "Fm-3m", "share_of_atoms": 0.375, "formation_energy_eV_per_atom": -0.483, "structure_is_from": "the Materials Project"}], "energy_above_that_mixture_meV_per_atom": 110}, "notes_on_the_results": {"notes": ["No moments survive from a start with parallel spins."]}, "run_times": {"relaxation_and_ground_state": ["The learned potential PET-MAD, first guess at the structure, which DFT may not use (8 atoms): 17 s on 4 vCPUs (AMD EPYC).", "r²SCAN single point, 4 runs (8 atoms): from 5 s (7×7×7 k-mesh, light settings) to 7 s (7×7×7 k-mesh, spin-polarised, light settings) on 4 vCPUs (AMD EPYC), summing to 26 s.", "r²SCAN relaxation (8 atoms, 7×7×7 k-mesh, 5 steps): 11 s on 4 vCPUs (AMD EPYC).", "r²SCAN single point with band energies (8 atoms, 7×7×7 k-mesh, bands at 72 k-points): 8 s on 4 vCPUs (AMD EPYC).", "r²SCAN single point with density of states (8 atoms, 5×5×5 k-mesh, 10×10×10 k-mesh for the density of states): 8 s on 4 vCPUs (AMD EPYC).", "r²SCAN+SOC single point with density of states (8 atoms, 5×5×5 k-mesh, 10×10×10 k-mesh for the density of states): 6 s on 16 vCPUs (AMD EPYC).", "Together these used 6.3 vCPU-minutes."]}}